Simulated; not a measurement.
{"formula": "URuAsO", "space_group": "P4/nmm", "property": "band gap", "method": {"name": "HSE06, without phonons or spin–orbit coupling", "program": "dft", "known_error": "In our tests HSE06 left no gap in two magnets that are measured to have one of about 1 eV or more."}, "notes": ["The calculation keeps the crystal's symmetry, so it could miss a gap that needs orbitals or charges to order, or atoms to pair.", "Spin–orbit coupling, which is left out, can open a gap in a partly filled 4d or 5d shell.", "The remaining notes are on the crystal's structure and ground state.", "A partly filled 5f shell has several states in r²SCAN, and a calculation can end in one that is up to 0.1 eV per atom above the lowest, with another gap and another ranking of the magnetic orders. In our tests, r²SCAN's volumes for metals with moments on uranium ran from 4% too small to 7% too large.", "DFT can miss strong correlation in the 5f bands of uranium, so the real states at the Fermi level may be quite different.", "r²SCAN can give a metal moments that are too large, or that the real one lacks, and can choose the wrong order."], "caution": "The crystal's structure or ground state is in some doubt; see the notes after the results.", "structure": {"origin_choice": 2, "cell": {"a": 4.081, "c": 7.837}, "sites": [["U", "2c", 0.25, 0.25, 0.346], ["Ru", "2a", 0.75, 0.25, 0], ["As", "2c", 0.25, 0.25, 0.8344], ["O", "2b", 0.75, 0.25, 0.5]], "relaxed_in": "r²SCAN", "starting_structure": "a calculated one from the Alexandria database"}, "values": {"band_gap_eV": 0.0}, "ground_state": {"method": "r²SCAN", "program": "dft", "energy_above_hull_meV_per_atom": 0, "band_gap_eV": 0.0, "band_gap_with_spin_orbit_eV": 0.0, "magnetic_order": "antiferromagnetic"}, "notes_on_the_results": {"notes": ["The remaining notes are on the crystal's structure and ground state.", "The ground state's moments on uranium are the spins alone, without the orbital moments that spin–orbit coupling brings. The real moments on uranium, and their order, may be quite different, and in many such metals they vanish."]}, "run_times": {"this_property": ["HSE06 single point with band energies, 2 runs (32 atoms, 24 k-points, bands at 12 k-points, spin-polarised): 36 min to 2.2 h each on 32 vCPUs (AMD EPYC).", "PBEsol+U single point, 3 runs (32 atoms, 8 k-points, spin-polarised): 41 s to 11 min each on 4 vCPUs (AMD EPYC), summing to 13 min.", "PBEsol+U search for the lowest filling of the orbitals (32 atoms, 8 k-points, spin-polarised, light settings): 10 min on 16 vCPUs (Intel Xeon).", "HSE06 single point with band energies, with its SCF unconverged, 4 runs (32 atoms, 24 k-points, bands at 12 k-points, spin-polarised): 6.1 to 9.9 min each on 32 vCPUs (AMD EPYC), summing to 30 min.", "Together these used 108 vCPU-hours."]}}